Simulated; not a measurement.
{"material": "amorphous SiZrO₄ on GaN", "family": "amorphous insulators on GaN and silicon carbide", "design": {"channel": "GaN", "host": "Zr", "guest": "Si", "share": 0.5, "nitrogen": 0}, "what": "one cell of amorphous SiZrO₄", "formula": "Zr18O72Si18", "method": "Quenched from the melt with the learned potential PET-MAD, which also gave the vibrations, and relaxed with its cell in r²SCAN (our DFT code). The gap with vibrations is from one snapshot, so its difference from the gap at rest is noisy. A gap is at Γ. It passes over one filled level for every 20 anions, and up to as many empty ones that are spread over fewer than ten atoms. The optical permittivity is from r²SCAN in VASP.", "check_against_measurements": {"summary": "Barriers for holes were compared with 18 photoemission values from three groups, mostly of simple oxides on GaN. A change of insulator within one group's values was 0.63 eV off, against 1.03 eV for predicting no change, but among the metal oxides alone it was hardly better than predicting no change. Barriers for electrons failed the same check (1.6 eV off, no better than no change), and oxynitrides, the interface's own dipole and the other properties are unchecked.", "properties": {"barrier for holes": {"bar": "missed, with an error in a change of 0.63 eV, where 0.5 was allowed and predicting no change gives 1.03", "least_change_taken_as_resolved": "0.65 eV"}}, "failed": {"barrier for electrons": "an error in a change of 1.63 eV, against a bar of 0.50 and 1.60 for predicting no change"}}, "known_limit": "Against 12 measured cases on GaN and SiC, ten of this method's conduction edges were within about 0.8 eV, as often high as low. MgO's was about 3 eV too low, and that of an oxide of Al and Ti 1.5 eV too high. So a change in the barrier for electrons between insulators was no better than predicting none.", "caveats": ["By our own rule, a cell is partly crystallised if its cations' strongest Bragg peak is over half a perfect crystal's. Glassy ones have 0.15 to 0.4 of it, and some lie between.", "The hybrid's gaps of these glasses can miss those of real films by about 2 eV either way. Silica's is 9.9 eV against a measured 8.9 (Afanas'ev and Stesmans, 2000), and MgO's barriers on GaN are 2.3 eV for holes and 0.1 for electrons, against a measured 1.2 and 2.8 (Supardan and colleagues, 2019)."], "quench_ps": 13.8, "partly_crystallised": false, "density_g_cm3": 3.539, "optical_permittivity_zz": 3.115, "gap_ev": {"r2scan": 4.764, "hse06": 5.935, "dielectric_dependent_pbe0": 7.431, "dielectric_dependent_pbe0_with_vibrations": 7.317}, "cations": {"Si": {"anions_around": 4.056, "median_bond_angstrom": 1.623}, "Zr": {"anions_around": 5.889, "median_bond_angstrom": 2.11}}, "largest_force_left_ev_angstrom": 0.055, "structure_from_learned_potential": {"lattice_angstrom": [[11.564, 0.0, 0.0], [0.0, 11.564, 0.0], [0.0, 0.0, 11.564]], "sites_fractional": [["O", 0.0911, 0.4347, 0.9166], ["O", 0.384, 0.7619, 0.2996], ["O", 0.0839, 0.6471, 0.083], ["O", 0.0189, 0.102, 0.2054], ["O", 0.3626, 0.0984, 0.8734], ["O", 0.2548, 0.1095, 0.1093], ["Zr", 0.6319, 0.253, 0.1463], ["Zr", 0.8216, 0.7571, 0.222], ["Zr", 0.5129, 0.5128, 0.7624], ["O", 0.9047, 0.3427, 0.9921], ["Zr", 0.2451, 0.4801, 0.863], ["O", 0.2005, 0.7356, 0.9057], ["O", 0.1987, 0.3445, 0.3399], ["Zr", 0.7605, 0.1589, 0.6934], ["Zr", 0.4182, 0.0921, 0.0467], ["O", 0.9124, 0.8975, 0.3357], ["Si", 0.7534, 0.6788, 0.8351], ["O", 0.2531, 0.7896, 0.1304], ["O", 0.8303, 0.6204, 0.1288], ["O", 0.1509, 0.011, 0.891], ["Si", 0.6328, 0.1229, 0.4191], ["Si", 0.3826, 0.0458, 0.3583], ["Si", 0.978, 0.797, 0.4117], ["O", 0.6498, 0.2555, 0.3567], ["O", 0.2725, 0.5402, 0.0569], ["O", 0.344, 0.3385, 0.1119], ["Si", 0.483, 0.4684, 0.4621], ["O", 0.3433, 0.5821, 0.751], ["O", 0.6416, 0.6229, 0.7677], ["O", 0.6694, 0.7193, 0.2913], ["Si", 0.1591, 0.5501, 0.1512], ["O", 0.5305, 0.2276, 0.9886], ["O", 0.1427, 0.4622, 0.6971], ["O", 0.1183, 0.8163, 0.427], ["Zr", 0.8122, 0.476, 0.0412], ["O", 0.6682, 0.1276, 0.5552], ["Si", 0.9596, 0.7749, 0.6752], ["O", 0.3952, 0.9179, 0.0401], ["O", 0.0336, 0.8921, 0.7066], ["Si", 0.0745, 0.5521, 0.614], ["O", 0.9205, 0.106, 0.6331], ["O", 0.1025, 0.2317, 0.0256], ["O", 0.2786, 0.3262, 0.804], ["Zr", 0.5181, 0.6483, 0.2701], ["Zr", 0.7712, 0.0241, 0.9812], ["Si", 0.9799, 0.1431, 0.5076], ["Si", 0.2968, 0.2846, 0.4156], ["O", 0.8107, 0.9182, 0.1244], ["O", 0.0873, 0.0586, 0.4926], ["O", 0.9222, 0.789, 0.541], ["Zr", 0.9961, 0.048, 0.7951], ["O", 0.7128, 0.1931, 0.8638], ["Si", 0.2585, 0.0417, 0.8062], ["Zr", 0.1939, 0.9362, 0.563], ["O", 0.7023, 0.7752, 0.9255], ["O", 0.3092, 0.1659, 0.3351], ["O", 0.2693, 0.7664, 0.5843], ["O", 0.7015, 0.0386, 0.3355], ["O", 0.4991, 0.0875, 0.4204], ["O", 0.0259, 0.2389, 0.8122], ["O", 0.8474, 0.7453, 0.7525], ["O", 0.5787, 0.3552, 0.7869], ["Zr", 0.2515, 0.6808, 0.4152], ["Si", 0.0284, 0.3116, 0.9381], ["O", 0.3893, 0.9679, 0.242], ["O", 0.5041, 0.4743, 0.5973], ["O", 0.4882, 0.5139, 0.1591], ["O", 0.5968, 0.9954, 0.974], ["O", 0.5077, 0.1523, 0.1869], ["O", 0.9466, 0.0636, 0.9642], ["O", 0.6075, 0.4792, 0.3891], ["Si", 0.7099, 0.3856, 0.3541], ["Zr", 0.5399, 0.8333, 0.9641], ["O", 0.7343, 0.3972, 0.2166], ["O", 0.8169, 0.0166, 0.8001], ["O", 0.4527, 0.7801, 0.8301], ["O", 0.3157, 0.9746, 0.4582], ["O", 0.6681, 0.3793, 0.0021], ["O", 0.948, 0.497, 0.588], ["O", 0.9393, 0.6887, 0.3337], ["Zr", 0.1961, 0.2738, 0.1795], ["O", 0.1048, 0.4233, 0.1536], ["O", 0.7615, 0.1445, 0.1163], ["Si", 0.3938, 0.4639, 0.0703], ["O", 0.0551, 0.6707, 0.6877], ["Zr", 0.8595, 0.0478, 0.2599], ["O", 0.1502, 0.5721, 0.5009], ["O", 0.8108, 0.3173, 0.6484], ["O", 0.4191, 0.5859, 0.4174], ["O", 0.0634, 0.8698, 0.0518], ["O", 0.4281, 0.4723, 0.9327], ["Zr", 0.1666, 0.2843, 0.6847], ["Si", 0.1508, 0.7634, 0.0372], ["Zr", 0.0938, 0.0418, 0.0648], ["Si", 0.8944, 0.374, 0.5529], ["O", 0.8214, 0.395, 0.4348], ["Si", 0.6192, 0.291, 0.9009], ["O", 0.2643, 0.2647, 0.5483], ["O", 0.2056, 0.5983, 0.2725], ["O", 0.292, 0.9306, 0.7259], ["O", 0.1774, 0.1022, 0.7022], ["O", 0.8899, 0.147, 0.405], ["O", 0.4955, 0.76, 0.1243], ["Si", 0.3778, 0.8414, 0.1711], ["O", 0.4195, 0.3543, 0.415], ["Zr", 0.2996, 0.7542, 0.7618], ["O", 0.8114, 0.5688, 0.8988], ["O", 0.0091, 0.2841, 0.5406]]}, "structure_after_r2scan": {"lattice_angstrom": [[11.679, -0.309, 0.178], [-0.309, 11.402, -0.322], [0.178, -0.322, 11.646]], "sites_fractional": [["O", 0.0409, 0.4407, 0.9322], ["O", 0.3812, 0.7704, 0.287], ["O", 0.0779, 0.6419, 0.1027], ["O", 0.0278, 0.121, 0.1994], ["O", 0.3614, 0.1215, 0.8799], ["O", 0.2442, 0.1138, 0.1215], ["Zr", 0.6735, 0.2424, 0.1002], ["Zr", 0.8331, 0.7356, 0.2186], ["Zr", 0.4927, 0.5511, 0.769], ["O", 0.8827, 0.3044, 0.0005], ["Zr", 0.2142, 0.4986, 0.8742], ["O", 0.1848, 0.7069, 0.9093], ["O", 0.2057, 0.3104, 0.3433], ["Zr", 0.7675, 0.1487, 0.6944], ["Zr", 0.4075, 0.1435, 0.0528], ["O", 0.9295, 0.8887, 0.3287], ["Si", 0.7575, 0.702, 0.831], ["O", 0.2652, 0.7875, 0.1129], ["O", 0.8356, 0.5921, 0.1188], ["O", 0.1543, 0.0104, 0.8886], ["Si", 0.6409, 0.0978, 0.4363], ["Si", 0.394, 0.031, 0.3739], ["Si", 0.9842, 0.7909, 0.406], ["O", 0.6336, 0.2387, 0.4229], ["O", 0.2454, 0.5185, 0.0679], ["O", 0.3318, 0.3222, 0.0994], ["Si", 0.4915, 0.4929, 0.4658], ["O", 0.3135, 0.5846, 0.7526], ["O", 0.6398, 0.6475, 0.778], ["O", 0.6731, 0.7122, 0.2733], ["Si", 0.1428, 0.5438, 0.1701], ["O", 0.5302, 0.2677, 0.9813], ["O", 0.1154, 0.4665, 0.7085], ["O", 0.1217, 0.8085, 0.4333], ["Zr", 0.8587, 0.486, 0.9889], ["O", 0.6812, 0.0795, 0.5658], ["Si", 0.9584, 0.7791, 0.6623], ["O", 0.4042, 0.9444, 0.0382], ["O", 0.0439, 0.8951, 0.6944], ["Si", 0.0741, 0.5502, 0.61], ["O", 0.9331, 0.0961, 0.632], ["O", 0.1003, 0.2307, 0.0139], ["O", 0.2383, 0.3378, 0.8217], ["Zr", 0.5125, 0.6619, 0.2497], ["Zr", 0.7856, 0.977, 0.9845], ["Si", 0.9922, 0.1342, 0.5088], ["Si", 0.3074, 0.2862, 0.4271], ["O", 0.8293, 0.8905, 0.1309], ["O", 0.106, 0.0626, 0.4945], ["O", 0.9195, 0.7891, 0.5324], ["Zr", 0.9971, 0.0467, 0.7937], ["O", 0.6857, 0.2213, 0.8291], ["Si", 0.2631, 0.0549, 0.809], ["Zr", 0.1957, 0.9414, 0.5723], ["O", 0.7138, 0.8006, 0.9311], ["O", 0.3528, 0.162, 0.3796], ["O", 0.2661, 0.7681, 0.5927], ["O", 0.7153, 0.0369, 0.3339], ["O", 0.5177, 0.0301, 0.4262], ["O", 0.0114, 0.232, 0.8124], ["O", 0.8454, 0.7741, 0.7444], ["O", 0.5614, 0.4011, 0.7893], ["Zr", 0.262, 0.6877, 0.4216], ["Si", 0.01, 0.2974, 0.9441], ["O", 0.3828, 0.9793, 0.243], ["O", 0.4912, 0.5205, 0.6016], ["O", 0.4651, 0.5214, 0.148], ["O", 0.6197, 0.0062, 0.9581], ["O", 0.5375, 0.1593, 0.1605], ["O", 0.9542, 0.0351, 0.9638], ["O", 0.6199, 0.4695, 0.4119], ["Si", 0.697, 0.3564, 0.3745], ["Zr", 0.5319, 0.8561, 0.9554], ["O", 0.7098, 0.3451, 0.2357], ["O", 0.822, 0.0244, 0.8065], ["O", 0.4441, 0.7672, 0.8272], ["O", 0.3168, 0.951, 0.4593], ["O", 0.6963, 0.4053, 0.9776], ["O", 0.9516, 0.495, 0.567], ["O", 0.9439, 0.6748, 0.3299], ["Zr", 0.1548, 0.265, 0.1873], ["O", 0.0761, 0.4189, 0.1805], ["O", 0.781, 0.1097, 0.1132], ["Si", 0.3729, 0.4551, 0.0637], ["O", 0.045, 0.6745, 0.6788], ["Zr", 0.8658, 0.0378, 0.2574], ["O", 0.1696, 0.566, 0.51], ["O", 0.817, 0.3075, 0.6387], ["O", 0.4398, 0.608, 0.4082], ["O", 0.0698, 0.8589, 0.0591], ["O", 0.396, 0.4909, 0.9295], ["Zr", 0.1527, 0.2899, 0.6844], ["Si", 0.1509, 0.7508, 0.0437], ["Zr", 0.0977, 0.0323, 0.0591], ["Si", 0.8972, 0.3641, 0.5402], ["O", 0.8257, 0.3719, 0.4248], ["Si", 0.6142, 0.3278, 0.8845], ["O", 0.2658, 0.2867, 0.5603], ["O", 0.2023, 0.5995, 0.283], ["O", 0.3001, 0.939, 0.7314], ["O", 0.1858, 0.1071, 0.7064], ["O", 0.9086, 0.1295, 0.4056], ["O", 0.5001, 0.7827, 0.114], ["Si", 0.3813, 0.8559, 0.1637], ["O", 0.4116, 0.3832, 0.4193], ["Zr", 0.2874, 0.758, 0.7635], ["O", 0.8327, 0.5995, 0.8733], ["O", 0.0156, 0.2813, 0.5384]]}, "run_times": ["r²SCAN and HSE06 on the channel's crystal in our DFT code (4 atoms): 11 s on 16 vCPUs (Intel Xeon).", "melt, quench and vibrations of the glass with PET-MAD, 6 runs (108 atoms): 3,154 to 3,234 s each on 4 vCPUs (AMD EPYC).", "r²SCAN relaxation of the glass in our DFT code, 6 runs (108 atoms): 109 to 678 s each on 16 vCPUs (AMD EPYC, Intel Xeon).", "levels of the glass in our DFT code, once with HSE06 and twice with dielectric-dependent PBE0, 6 runs (108 atoms): 219 to 726 s each on 16 vCPUs (AMD EPYC, Intel Xeon).", "melt and quench of the insulator on the channel with PET-MAD, 10 runs (291 atoms): 801 to 1,720 s each on 16 vCPUs (AMD EPYC, Intel Xeon).", "r²SCAN relaxation of the stack in our DFT code, 10 runs (381 atoms): 300 to 501 s each on 16 vCPUs (AMD EPYC, Intel Xeon)."]}